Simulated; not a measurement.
{"formula": "Rb3Sc3HfSe8", "space_group": "R-3m", "property": "lattice thermal conductivity", "of": {"temperature_K": 600}, "method": {"name": "the phonons' Boltzmann equation with three-phonon, four-phonon and isotope scattering, and wave-like tunnelling between branches, on forces from r²SCAN+rVV10", "program": "The DFT code, phono3py 4.13 and FourPhonon 1.3, with our own scripts for the force constants", "known_error": "In our test of r²SCAN near 300 K on 7 crystals with such strongly damped phonons, it was typically a factor of 1.4 from the measured value, and mostly too low."}, "notes": ["The crystal is taken as perfectly ordered, and any mixing of its elements on one kind of site, as in a solid solution, would usually lower the conductivity, and greatly if their masses differ widely.", "The conductivity is a mean over directions, for the perfect lattice as it is at 0 K, whether or not that survives to this temperature.", "The force constants were fitted to the forces in 84 randomly displaced supercells, with Born charges found by perturbation theory with r²SCAN.", "The strongest bonds set the cubic forces' share, which says little of a loosely held atom.", "The carriers' medians are weighted by the heat that each mode carries, and that of the free path needn't be the product of the other two. These medians follow whichever modes still carry the heat, so more scattering can raise them.", "Branches are counted from the lowest at each wavevector.", "The phonons' mesh has 441 wavevectors, and a listed mode's share of the heat is that of all its equivalent wavevectors together. The modes nearest Γ also stand for the longer waves that the mesh misses, so their shares, and those of the lowest frequencies, depend on the mesh.", "Tunnelling between branches is in the conductivity, and is left out of the shares of the heat and of the medians.", "An element's sites are numbered in the order in which the structure lists them.", "Wavevectors q are in the reciprocal axes of the conventional cell.", "The values leave out spin–orbit coupling.", "The remaining notes are on the crystal's structure and ground state.", "The gap in r²SCAN+rVV10 is typically 20 to 30% too narrow, by our tests.", "With spin–orbit coupling a gap in r²SCAN+rVV10 is usually too narrow, so it needn't be nearer the real one than the gap without."], "caution": "Some of these results are doubtful; see the notes after them.", "values": {"conductivity_W_per_m_K": 1.0, "conductivity_by_axis_W_per_m_K": {"a": 1.2, "b": 1.2, "c": 0.69}, "isotopically_pure_conductivity_W_per_m_K": 1.0, "conductivity_in_100_nm_grains_W_per_m_K": 0.85, "conductivity_by_axis_within_one_100_nm_grain_W_per_m_K": {"a": 1.0, "b": 1.0, "c": 0.56}, "frequency_below_which_heat_is_carried_in_100_nm_grains_cm-1": {"50%": 43, "90%": 205}, "percent_of_heat_by_the_lowest_three_branches_in_100_nm_grains": 55, "lattice_thermal_diffusivity_mm2_per_s": 0.69, "isochoric_heat_capacity_MJ_per_m3_K": 1.45, "heat_carriers": {"median_free_path_nm": 11, "median_speed_km_per_s": 2.1, "median_lifetime_ps": 4.8, "percent_of_heat_capacity_that_carries_half_the_heat": 0.87}, "frequency_below_which_heat_is_carried_cm-1": {"50%": 35, "90%": 174}, "percent_of_heat_by_frequency_cm-1": {"0 to 25": 22, "25 to 50": 41, "50 to 75": 15, "75 to 100": 3, "100 to 125": 5, "125 to 150": 2, "150 to 175": 2, "175 to 200": 1, "200 to 225": 5, "over 225": 4}, "percent_of_heat_by_branch": {"1": 21, "2": 21, "3": 21, "4": 10, "5": 2, "6": 1, "7 to 45": 26}, "modes_that_carry_the_most_heat": [{"branch": 3, "at": "q = (1/7, 0, 0)", "equivalent_wavevectors": 6, "frequency_cm-1": 30, "speed_km_per_s": 4.1, "lifetime_ps": 12, "percent_of_heat": 7.1}, {"branch": 2, "at": "q = (1/7, 0, 0)", "equivalent_wavevectors": 6, "frequency_cm-1": 18, "speed_km_per_s": 2.5, "lifetime_ps": 23, "percent_of_heat": 4.9}, {"branch": 3, "at": "q = (1/7, 0, 1/3)", "equivalent_wavevectors": 6, "frequency_cm-1": 31, "speed_km_per_s": 3.6, "lifetime_ps": 14, "percent_of_heat": 4.8}, {"branch": 1, "at": "q = (0, 1/7, 1/3)", "equivalent_wavevectors": 6, "frequency_cm-1": 17, "speed_km_per_s": 2.1, "lifetime_ps": 37, "percent_of_heat": 4.3}, {"branch": 3, "at": "q = (0, 0, 1/3)", "equivalent_wavevectors": 2, "frequency_cm-1": 18, "speed_km_per_s": 3.8, "lifetime_ps": 34, "percent_of_heat": 3.5}, {"branch": 2, "at": "q = (0, 1/7, 1/3)", "equivalent_wavevectors": 6, "frequency_cm-1": 18, "speed_km_per_s": 2.1, "lifetime_ps": 23, "percent_of_heat": 2.8}, {"branch": 1, "at": "q = (1/7, 0, 2/3)", "equivalent_wavevectors": 6, "frequency_cm-1": 27, "speed_km_per_s": 2.3, "lifetime_ps": 20, "percent_of_heat": 2.2}, {"branch": 3, "at": "q = (0, 1/7, 1/3)", "equivalent_wavevectors": 6, "frequency_cm-1": 35, "speed_km_per_s": 3.9, "lifetime_ps": 4.8, "percent_of_heat": 1.9}], "heat_capacity_weighted_anharmonic_linewidth_percent_of_frequency": 4.4, "cubic_forces_at_classical_thermal_displacements_percent_of_harmonic": 27, "four_phonon_percent_of_heat_carrying_phonons_scattering": 11, "tunnelling_percent_of_conductivity": 21}, "structure": {"cell": {"a": 7.829, "c": 24.024}, "sites": [["Rb", "9d", 0.5, 0, 0.5], ["Sc", "9e", 0.5, 0, 0], ["Hf", "3a", 0, 0, 0], ["Se", "6c", 0, 0, 0.2711], ["Se", "18h", 0.1652, 0.8348, 0.0623]], "relaxed_in": "r²SCAN+rVV10", "starting_structure": "a calculated one from the Alexandria database"}, "ground_state": {"method": "r²SCAN+rVV10", "program": "dft", "energy_above_hull_meV_per_atom": 2, "magnetic_order": "none"}, "notes_on_the_results": {"notes": ["The conductivity would be 11% higher without four-phonon scattering, and unchanged in the relaxation-time approximation.", "Our own correction for the longest sound waves, which phono3py's mesh samples poorly, gives 11% of the conductivity.", "The grains' walls are taken to scatter every phonon. The conductivity in grains includes 0.21 W/(m K) of tunnelling, which was calculated again with the walls' scattering added to the modes' widths. The values by axis within one grain include tunnelling.", "Tunnelling isn't calculated again for the mean values without four-phonon scattering and with one isotope of each element, but is held at 0.21 W/(m K).", "By the fitted force constants, the lowest optical mode at Γ is 43 cm⁻¹, moving the atoms mostly perpendicular to c, with 91% of its kinetic energy on Rb; and the lowest mode of the waves that double the cell, at q = (0, 0, 3/2), is 32 cm⁻¹, moving the atoms mostly perpendicular to c, with 59% of its kinetic energy on Se (48% on Se2 and 11% on Se1), 28% on Hf and 13% on Sc. Under 40 cm⁻¹ the fit can be off by tens of cm⁻¹, and can hide a weak instability. A mode can be low because its atoms are heavy, so these shares needn't show which atom is held most loosely.", "At 600 K its phonons are strongly damped. Heat then also shifts their frequencies, which is left out, and can change the value by a third or more.", "A separate calculation of its harmonic spectrum, by frozen waves, found no imaginary mode at its own wavevectors."]}, "run_times": {"this_property": ["Drawing of randomly displaced supercells: 2 s on 4 vCPUs (AMD EPYC).", "r²SCAN+rVV10 single point, 88 runs: from 9 s (45 atoms, 6 k-points) to 92 s (75 atoms, 2×2×2 k-mesh) on 16 vCPUs, summing to 56 min.", "r²SCAN DFPT permittivity and Born charges with their ground state (15 atoms, 4×4×4 k-mesh, further k-points of its own for the field's response): 2.2 min on 16 vCPUs (Intel Xeon).", "phono3py and FourPhonon, phonon Boltzmann transport with three-phonon scattering and randomly sampled four-phonon processes, after a fit of force constants to given forces (15 atoms, 441 three-phonon q-points): 2.3 min on 16 vCPUs (AMD EPYC).", "Together these used 16 vCPU-hours."]}}